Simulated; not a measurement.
{"series": "On GaF₃(01-12) at its fivefold site, Al(CH₃)₂L hands one L to one Ga atom, and leaves with one of the surface's halogen atoms", "what_changes": "the ligand L", "about": "These values are gathered from the members' own records, and the series may have further members that aren't given here. A pair of members is compared in the methods that have both. The methods disagree on it if two put it in opposite orders, each by more than any stated margin, and it's otherwise too close to tell if one is within that margin. Signs are counted likewise. A percentage is null where the mean size is within the margin. Agreement between methods doesn't show that they're right.", "quantities": [{"quantity": "the adsorption energy, in eV", "methods_and_checks": ["A model of a step in thermal atomic layer etching. Materials and reagents are varied systematically, so this pair needn't be a known or workable etch. A star marks what is bound to the surface. Each gas is the one written molecule, though some would condense or form dimers, as those of Al and Ga do strongly. Plane-wave PAW DFT on slabs in the DFT code, with no zero-point terms. A learned potential proposed the structures, r²SCAN+rVV10 converged them, and any other method is a single point on those. This sort missed our check against the temperatures at which chlorosilanes begin to exchange Cl for F on fluoride powders, which tests only an order. Over 14 cases, the path's highest point over the free reagent in r²SCAN+rVV10 put 16 of 22 like pairs (73%) in the measured order, where the mark was 75% and chance gives 50%. No other reagent or sort of surface was tested. Si(CH₃)₄, which doesn't react, lay above SiCl₄ on 5 of the 5 fluorides that have both values, where the mark was 5 of 6. No single step's measured barrier was found. RPBE has no dispersion term, so can put a state that dispersion binds, as it does a large adsorbed molecule, far too high. The methods' agreement is therefore also counted without it. A search with twice the effort and another seed led DFT to a highest saddle or a product over 0.1 eV lower in 8 of 28 repeated cases (by up to 1.19 eV), and to another sort of outcome in 3. On bare oxides alone, it found a lower one in 4 of 7. "], "members": [{"member": "CH₃", "note": "F* + Al(CH₃)₃ → CH₃* + AlF(CH₃)₂. The gas is bound as an adduct, by its Al to the surface's F. A ligand has all but passed to the surface. Its own record lists a doubt.", "r²SCAN+rVV10": -2.54, "HSE06-D3(BJ)": -2.38, "rev-vdW-DF2": -2.24, "RPBE": -1.2, "ωB97M-V": -2.47}, {"member": "Cl", "note": "F* + AlCl(CH₃)₂ → Cl* + AlF(CH₃)₂. The gas is bound as an adduct, by its Al to the surface's F. Once the gas had left, the ligand moved to another atom.", "r²SCAN+rVV10": -2.33, "HSE06-D3(BJ)": -2.2, "rev-vdW-DF2": -2.0, "RPBE": -1.06, "ωB97M-V": -2.27}, {"member": "H", "note": "F* + AlH(CH₃)₂ → H* + AlF(CH₃)₂. The gas is bound as an adduct, by its Al to the surface's F. Its own record lists a doubt. Its path starts with one bond already parted, for which no saddle was located.", "r²SCAN+rVV10": -2.86, "HSE06-D3(BJ)": -2.73, "rev-vdW-DF2": -2.57, "RPBE": -1.75, "ωB97M-V": -2.75}], "agreement": {"margin": 0.03, "all methods but RPBE": {"on_each_member's_sign": {"agree": 3, "disagree": 0}, "on_each_pair's_order": {"agree": 3, "disagree": 0}}, "all methods": {"on_each_member's_sign": {"agree": 3, "disagree": 0}, "on_each_pair's_order": {"agree": 3, "disagree": 0}}, "HSE06-D3(BJ) against r²SCAN+rVV10": {"on_each_member's_sign": {"agree": 3, "disagree": 0}, "on_each_pair's_order": {"agree": 3, "disagree": 0}, "mean_difference": 0.14, "mean_absolute_difference_as_percent_of_the_mean_size": 5.4, "mean_absolute_difference_in_changes_between_members_as_percent_of_their_mean_size": 5.7}, "rev-vdW-DF2 against r²SCAN+rVV10": {"on_each_member's_sign": {"agree": 3, "disagree": 0}, "on_each_pair's_order": {"agree": 3, "disagree": 0}, "mean_difference": 0.307, "mean_absolute_difference_as_percent_of_the_mean_size": 11.9, "mean_absolute_difference_in_changes_between_members_as_percent_of_their_mean_size": 7.5}, "ωB97M-V against r²SCAN+rVV10": {"on_each_member's_sign": {"agree": 3, "disagree": 0}, "on_each_pair's_order": {"agree": 3, "disagree": 0}, "mean_difference": 0.08, "mean_absolute_difference_as_percent_of_the_mean_size": 3.1, "mean_absolute_difference_in_changes_between_members_as_percent_of_their_mean_size": 9.4}, "RPBE against r²SCAN+rVV10": {"on_each_member's_sign": {"agree": 3, "disagree": 0}, "on_each_pair's_order": {"agree": 3, "disagree": 0}, "mean_difference": 1.24, "mean_absolute_difference_as_percent_of_the_mean_size": 48.1, "mean_absolute_difference_in_changes_between_members_as_percent_of_their_mean_size": 43.4}}}, {"quantity": "the reaction energy, in eV", "methods_and_checks": ["A model of a step in thermal atomic layer etching. Materials and reagents are varied systematically, so this pair needn't be a known or workable etch. A star marks what is bound to the surface. Each gas is the one written molecule, though some would condense or form dimers, as those of Al and Ga do strongly. Plane-wave PAW DFT on slabs in the DFT code, with no zero-point terms. A learned potential proposed the structures, r²SCAN+rVV10 converged them, and any other method is a single point on those. This sort missed our check against the temperatures at which chlorosilanes begin to exchange Cl for F on fluoride powders, which tests only an order. Over 14 cases, the path's highest point over the free reagent in r²SCAN+rVV10 put 16 of 22 like pairs (73%) in the measured order, where the mark was 75% and chance gives 50%. No other reagent or sort of surface was tested. Si(CH₃)₄, which doesn't react, lay above SiCl₄ on 5 of the 5 fluorides that have both values, where the mark was 5 of 6. No single step's measured barrier was found. RPBE has no dispersion term, so can put a state that dispersion binds, as it does a large adsorbed molecule, far too high. The methods' agreement is therefore also counted without it. A search with twice the effort and another seed led DFT to a highest saddle or a product over 0.1 eV lower in 8 of 28 repeated cases (by up to 1.19 eV), and to another sort of outcome in 3. On bare oxides alone, it found a lower one in 4 of 7. "], "members": [{"member": "CH₃", "note": "F* + Al(CH₃)₃ → CH₃* + AlF(CH₃)₂. Its own record lists a doubt.", "r²SCAN+rVV10": -0.55, "HSE06-D3(BJ)": -0.52, "rev-vdW-DF2": -0.71, "RPBE": -0.48, "ωB97M-V": -0.59}, {"member": "Cl", "note": "F* + AlCl(CH₃)₂ → Cl* + AlF(CH₃)₂. Once the gas had left, the ligand moved to another atom. A first search with the ligand held on the reacting atom put it 0.2 eV higher in r²SCAN+rVV10.", "r²SCAN+rVV10": -0.43, "HSE06-D3(BJ)": -0.46, "rev-vdW-DF2": -0.48, "RPBE": -0.33, "ωB97M-V": -0.48}, {"member": "H", "note": "F* + AlH(CH₃)₂ → H* + AlF(CH₃)₂. Its own record lists a doubt.", "r²SCAN+rVV10": -0.6, "HSE06-D3(BJ)": -0.69, "rev-vdW-DF2": -0.81, "RPBE": -0.96, "ωB97M-V": -0.59}], "agreement": {"margin": 0.03, "all methods but RPBE": {"on_each_member's_sign": {"agree": 3, "disagree": 0}, "on_each_pair's_order": {"agree": 2, "disagree": 0, "too_close_to_tell": 1}}, "all methods": {"on_each_member's_sign": {"agree": 3, "disagree": 0}, "on_each_pair's_order": {"agree": 2, "disagree": 0, "too_close_to_tell": 1}}, "HSE06-D3(BJ) against r²SCAN+rVV10": {"on_each_member's_sign": {"agree": 3, "disagree": 0}, "on_each_pair's_order": {"agree": 3, "disagree": 0}, "mean_difference": -0.03, "mean_absolute_difference_as_percent_of_the_mean_size": 9.5, "mean_absolute_difference_in_changes_between_members_as_percent_of_their_mean_size": 70.6}, "rev-vdW-DF2 against r²SCAN+rVV10": {"on_each_member's_sign": {"agree": 3, "disagree": 0}, "on_each_pair's_order": {"agree": 3, "disagree": 0}, "mean_difference": -0.14, "mean_absolute_difference_as_percent_of_the_mean_size": 26.6, "mean_absolute_difference_in_changes_between_members_as_percent_of_their_mean_size": 94.1}, "ωB97M-V against r²SCAN+rVV10": {"on_each_member's_sign": {"agree": 3, "disagree": 0}, "on_each_pair's_order": {"agree": 2, "disagree": 0, "too_close_to_tell": 1}, "mean_difference": -0.0267, "mean_absolute_difference_as_percent_of_the_mean_size": 6.3, "mean_absolute_difference_in_changes_between_members_as_percent_of_their_mean_size": 35.3}, "RPBE against r²SCAN+rVV10": {"on_each_member's_sign": {"agree": 3, "disagree": 0}, "on_each_pair's_order": {"agree": 3, "disagree": 0}, "mean_difference": -0.0633, "mean_absolute_difference_as_percent_of_the_mean_size": 33.5, "mean_absolute_difference_in_changes_between_members_as_percent_of_their_mean_size": 270.6}}}]}